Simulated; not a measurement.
{"formula": "Au2Zn8In", "space_group": "C2/m", "property": "electric field gradients and quadrupole couplings", "method": {"name": "r²SCAN", "program": "dft", "known_error": "These runs use's own PAW data, which differ from the ground state's."}, "notes": ["The gradients are for atoms at rest. Vzz is the tensor's principal value of largest size. A coupling is the size of eQVzz/h, for the isotope's tabulated quadrupole moment Q (Stone, IAEA, INDC(NDS)-0833, 2021). A site's number counts its element's sites in the structure's order.", "Spin–orbit coupling is left out, which can move the gradients at and beside Au and In. In our tests it moved some heavy elements' by next to nothing, and Bi's in Bi₂Se₃ by over half."], "caution": "Some of these results are doubtful; see the notes after them.", "values": {"sites": {"Au": {"Vzz_1e21_V_per_m2": -17.1, "asymmetry": 0.84, "Vzz_axis": "at 48° to its shortest bond (to Zn)", "isotope": "197Au", "quadrupole_coupling_size_MHz": 226, "highest_NQR_line_MHz": 126}, "Zn1": {"Vzz_1e21_V_per_m2": -7.21, "asymmetry": 0.2, "isotope": "67Zn", "quadrupole_coupling_size_MHz": 21.3, "highest_NQR_line_MHz": 6.33}, "Zn2": {"Vzz_1e21_V_per_m2": -5.77, "asymmetry": 0.44, "isotope": "67Zn", "quadrupole_coupling_size_MHz": 17.0, "highest_NQR_line_MHz": 4.93}, "Zn3": {"Vzz_1e21_V_per_m2": -4.7, "asymmetry": 0.91, "isotope": "67Zn", "quadrupole_coupling_size_MHz": 13.9, "highest_NQR_line_MHz": 3.72}, "In": {"Vzz_1e21_V_per_m2": 9.04, "asymmetry": 0.63, "isotope": "115In", "quadrupole_coupling_size_MHz": 169, "highest_NQR_line_MHz": 27.2}}}, "structure": {"cell": {"a": 12.657, "b": 5.717, "c": 5.174, "beta": 99.56}, "sites": [["Au", "4i", 0.244, 0, 0.2854], ["Zn", "4i", 0.2484, 0, 0.7951], ["Zn", "4i", 0.4319, 0, 0.1413], ["Zn", "8j", 0.0924, 0.2533, 0.4387], ["In", "2a", 0, 0, 0]], "relaxed_in": "r²SCAN", "starting_structure": "a calculated one from the Alexandria database"}, "ground_state": {"method": "r²SCAN", "program": "dft", "energy_above_hull_meV_per_atom": 109, "magnetic_order": "none"}, "notes_on_the_results": {"notes": ["By Löwdin's projections in the DFT code, Au's d orbitals hold 9.76 electrons, and dxy + dx²−y² − (dxz + dyz)/2 − dz² is +0.03, with z along the axis of Vzz. These counts move charge from anions to cations, so they compare only between sites with like neighbours, and to about 0.03 electron. A positive imbalance makes Vzz more positive, but uneven p orbitals, which aren't counted, often outweigh it.", "The gradient at Au is less sure than the known error says. Those of linear gold(I) were 11 to 38% too small, and those of square-planar gold(III) up to 1.9 mm/s off, most of all where the measured one is near zero.", "At Zn1, Zn2, Zn3 and In, a coarser mesh of k-points may change the gradient by up to a quarter, or by 0.04 × 10²¹ V/m² where it is small.", "Where the asymmetry is near 1, Vzz's sign and axis say little."]}, "run_times": {"this_property": ["r²SCAN single point with electric field gradients (11 atoms, 1,080 k-points): 52 s on 4 vCPUs (Intel Xeon).", "r²SCAN single point with electric field gradients on a coarser k-mesh as a check (11 atoms, 540 k-points): 28 s on 4 vCPUs (Intel Xeon).", "r²SCAN single point (11 atoms, 504 k-points): 24 s on 16 vCPUs (Intel Xeon).", "Together these used 12 vCPU-minutes."]}}